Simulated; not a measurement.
{"material": "amorphous Ta₅₁Si₁₉Al₁₅Ti₁₅ oxide", "nominal_atomic_percent": {"Al": 4.72, "O": 68.55, "Si": 5.97, "Ta": 16.04, "Ti": 4.72}, "how_its_cells_were_made": "The learned potential PET-MAD-S 1.6 cooled 6 melts of about 100 atoms (starting temperature 3900 to 4300 K) at 87 to 94 K/ps, with its pressure corrected to DFT's, to 45% of their starting temperature, and then to 300 K in a few ps. VASP, in r²SCAN+rVV10 without spin, then relaxed each glass's atoms and volume at 0 K. Springs kept the hot anions from pairing. So fast a quench leaves more disorder than a real glass has, and the composition may really crystallise or unmix.", "cell": "Number 2 of 6. One cell's values scatter about the glass's.", "atoms_in_the_cell": {"Al": 6, "O": 69, "Si": 6, "Ta": 16, "Ti": 4}, "structure": {"method": "A learned potential's quench, last relaxed in r²SCAN+rVV10 by our DFT code.", "cubic_cell_side_angstrom": 11.175, "positions_angstrom": {"Al": [[10.81, 6.86, 3.79], [5.38, 0.68, 2.08], [0.99, 1.01, 0.47], [8.49, 6.16, 8.49], [7.31, 1.08, 8.2], [6.67, 3.6, 3.76]], "O": [[6.52, 8.53, 0.19], [4.53, 9.24, 9.84], [8.43, 1.7, 9.51], [9.17, 7.29, 4.04], [0.81, 8.03, 4.32], [0.78, 5.1, 7.53], [4.36, 0.7, 3.45], [6.74, 4.76, 2.38], [9.32, 6.81, 0.74], [4.85, 0.47, 0.42], [8.3, 3.08, 0.63], [10.51, 1.78, 3.73], [7.87, 10.44, 10.74], [2.43, 4.65, 5.53], [6.83, 5.59, 7.9], [6.08, 0.17, 9.08], [10.36, 0.45, 6.2], [10.13, 9.45, 10.57], [10.87, 5.39, 4.75], [8.24, 3.05, 4.51], [7.15, 7.34, 5.86], [8.78, 9.28, 1.82], [2.94, 5.47, 2.99], [1.93, 2.34, 11.0], [1.25, 0.98, 2.14], [1.07, 7.92, 0.69], [10.89, 2.89, 6.19], [3.87, 1.21, 5.95], [11.02, 8.79, 7.95], [3.04, 8.16, 2.99], [6.0, 2.3, 4.95], [6.36, 3.78, 10.29], [4.83, 7.48, 7.75], [0.07, 6.69, 9.86], [1.74, 0.24, 7.21], [0.44, 6.29, 2.3], [8.92, 4.75, 9.5], [8.32, 7.56, 9.52], [3.62, 7.31, 0.33], [1.43, 3.32, 3.41], [7.22, 9.05, 3.96], [10.73, 4.21, 0.31], [4.57, 4.82, 7.1], [10.43, 1.27, 11.15], [2.04, 8.33, 9.23], [4.99, 5.97, 9.89], [2.91, 9.92, 5.39], [1.97, 2.75, 7.57], [6.29, 2.22, 2.33], [1.62, 1.02, 4.73], [8.51, 10.69, 8.23], [6.56, 10.62, 1.96], [8.41, 0.13, 3.74], [4.44, 3.6, 0.88], [6.31, 2.74, 7.93], [9.03, 9.14, 5.91], [1.44, 10.63, 10.96], [3.68, 3.77, 9.2], [2.59, 6.07, 8.66], [1.87, 7.43, 6.55], [6.36, 4.76, 5.2], [4.23, 7.06, 5.18], [10.88, 0.13, 8.68], [10.82, 2.73, 8.89], [1.95, 5.28, 0.37], [7.98, 1.54, 6.56], [3.96, 3.24, 4.0], [9.96, 6.41, 7.43], [8.69, 4.28, 6.86]], "Si": [[8.18, 8.17, 4.91], [2.66, 4.21, 3.97], [2.55, 0.28, 5.82], [0.92, 1.77, 3.47], [7.79, 10.07, 2.83], [4.5, 1.81, 4.58]], "Ta": [[2.68, 4.46, 7.44], [2.57, 8.16, 4.91], [9.55, 3.25, 10.31], [6.52, 3.57, 1.01], [2.49, 6.91, 1.73], [2.99, 3.81, 10.97], [5.56, 6.43, 6.32], [3.91, 7.48, 9.47], [7.15, 3.33, 6.36], [10.99, 6.07, 0.47], [10.45, 4.73, 6.36], [0.37, 1.61, 7.49], [5.83, 10.36, 10.63], [8.36, 8.43, 0.04], [0.75, 7.11, 8.07], [9.48, 0.07, 9.99]], "Ti": [[9.88, 10.08, 7.17], [9.14, 1.38, 4.8], [0.84, 9.09, 10.45], [5.57, 4.54, 8.92]]}}, "density": {"method": "The volume that VASP's r²SCAN+rVV10 gave after the learned potential's quench.", "known_error": "It was 4% from the measured density (root mean square) in 45 oxide glasses and dense films.", "g_per_cm3": 5.38}, "thermal_conductivity": {"method": "Calculated by the harmonic theory of Allen and Feldman, in r²SCAN+rVV10 without spin, by our plane-wave PAW DFT code. That relaxed the cell's atoms again at its volume, to 0.003 eV/Å, and found its force constants by perturbation theory, at 500 eV and Γ. They were interpolated to 4×4×4 wavevectors, with the long-ranged forces of the Born charges. A mode's diffusivity sums its couplings to the others by the heat flux, and we gave that sum's delta function a Gaussian's standard deviation of 1.2 meV, which is four spacings of the lower half of the modes. The modes have Bose–Einstein statistics, and the structure is frozen at every temperature. Anharmonicity, the long free paths of sound waves, any electrons' heat and a film's interfaces are left out.", "known_error": "It usually reads low, and it failed its check on films. For about 55 bulk oxide glasses at room temperature, it gave a median 0.8 of the measured value, and 0.65 to 1.1 for eight in ten. About a quarter of those were measured as diffusivities, which we multiplied by our own heat capacities. For 19 oxide and nitride films the median was 0.8 too, but that range was 0.5 to 1.6, and it predicted the changes between one laboratory's films no better than assuming none. In–Zn and In–Ga–Zn oxides read 0.45 to 0.75, and no oxide of Hf or Zr could be checked. Other temperatures are nearly unchecked, and the cold values can be much lower still, as Si₃N₄'s was at 100 K.", "at_300_k_w_per_m_k": 0.708, "along_x_y_and_z_at_300_k_w_per_m_k": [0.677, 0.713, 0.733], "by_temperature_w_per_m_k": {"100 K": 0.358, "150 K": 0.488, "200 K": 0.583, "250 K": 0.654, "300 K": 0.708, "400 K": 0.781, "500 K": 0.825, "600 K": 0.853}}, "dielectric_response": {"method": "Perturbation theory in r²SCAN+rVV10 by our DFT code, on a shifted 2×2×2 mesh, with the ions' part from the harmonic modes at Γ. One soft mode can dominate that part in a cell.", "known_error": "These weren't themselves checked against measurements. In 356 oxide cells both constants were a median 2% above those of a method in VASP, whose static constant erred by about 25% against measured oxides. That one was 1.6 to 1.8 times too high for five of nine films with much La or Zr, and only 0.4 to 0.6 of the four highest measured constants, those of Nb₂O₅, SrTa₂O₆, LaLuO₃ and a bismuth borate.", "electronic_dielectric_constant": 3.56, "static_dielectric_constant": 12.9, "mean_born_charges_e": {"Al": 3.18, "O": -2.2, "Si": 3.84, "Ta": 5.74, "Ti": 4.42}}, "run_times": ["r²SCAN+rVV10 relaxation, perturbation theory with a field and Allen–Feldman sums in our DFT code (101 atoms): 570 s on 16 vCPUs (AMD EPYC)."]}